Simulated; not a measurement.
{"formula": "NbVP", "space_group": "P-62m", "property": "electric field gradients and quadrupole couplings", "method": {"name": "r²SCAN", "program": "dft", "known_error": "In our tests on 74 crystals, 83 quadrupole couplings of various elements lay typically 10% from the measured ones, and within 25% four times in five, though small ones can be far off."}, "notes": ["The gradients are for atoms at rest. Vzz is the tensor's principal value of largest size. A coupling is the size of eQVzz/h, for the isotope's tabulated quadrupole moment Q (Stone, IAEA, INDC(NDS)-0833, 2021). A site's number counts its element's sites in the structure's order."], "caution": "Some of these results are doubtful; see the notes after them.", "values": {"sites": {"Nb": {"Vzz_1e21_V_per_m2": 5.1, "asymmetry": 0.49, "Vzz_axis": "at right angles to c", "isotope": "93Nb", "quadrupole_coupling_size_MHz": 39.5, "highest_NQR_line_MHz": 6.46}, "V": {"Vzz_1e21_V_per_m2": 1.31, "asymmetry": 0.92, "isotope": "51V", "quadrupole_coupling_size_MHz": 1.64, "highest_NQR_line_MHz": 0.32}, "P1": {"Vzz_1e21_V_per_m2": -2.21, "asymmetry": 0.0}, "P2": {"Vzz_1e21_V_per_m2": -0.42, "asymmetry": 0.0}}}, "structure": {"cell": {"a": 6.567, "c": 3.346}, "sites": [["Nb", "3f", 0.4061, 0, 0], ["V", "3g", 0.7476, 0, 0.5], ["P", "1a", 0, 0, 0], ["P", "2d", "1/3", "2/3", 0.5]], "relaxed_in": "r²SCAN", "starting_structure": "a calculated one from the Open Quantum Materials Database"}, "ground_state": {"method": "r²SCAN", "program": "dft", "energy_above_hull_meV_per_atom": 32, "magnetic_order": "none"}, "notes_on_the_results": {"notes": ["By Löwdin's projections, Nb's d orbitals hold 4.50 electrons, and dxy + dx²−y² − (dxz + dyz)/2 − dz² is +0.14, with z along the axis of Vzz. These counts move charge from anions to cations, so they compare only between sites with like neighbours, and to about 0.03 electron. A positive imbalance makes Vzz more positive, but uneven p orbitals, which aren't counted, often outweigh it.", "At V, P1 and P2, a coarser mesh of k-points may change the gradient by up to a quarter, or by 0.04 × 10²¹ V/m² where it is small.", "Where the asymmetry is near 1, Vzz's sign and axis say little.", "The remaining notes are on the crystal's structure and ground state.", "The crystal lies 32 meV per atom above another structure of this formula, one from the Materials Project in space group Pnma."]}, "run_times": {"this_property": ["r²SCAN single point with electric field gradients (9 atoms, 4,056 k-points): 23 s on 16 vCPUs (Intel Xeon).", "r²SCAN single point with electric field gradients (9 atoms, 1,900 k-points): 50 s on 4 vCPUs (Intel Xeon).", "r²SCAN single point (9 atoms, 960 k-points): 39 s on 4 vCPUs (Intel Xeon).", "Together these used 12 vCPU-minutes."]}}